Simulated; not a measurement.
{"formula": "La4P3Se", "space_group": "Cmmm", "property": "electric field gradients and quadrupole couplings", "method": {"name": "r²SCAN+rVV10", "program": "dft", "known_error": "In our tests on 74 crystals, 83 quadrupole couplings of various elements lay typically 10% from the measured ones, and within 25% four times in five, though small ones can be far off."}, "notes": ["The gradients are for atoms at rest. Vzz is the tensor's principal value of largest size. A coupling is the size of eQVzz/h, for the isotope's tabulated quadrupole moment Q (Stone, IAEA, INDC(NDS)-0833, 2021). A site's number counts its element's sites in the structure's order."], "caution": "Some of these results are doubtful; see the notes after them.", "structure": {"cell": {"a": 8.572, "b": 12.107, "c": 4.274}, "sites": [["La", "4g", 0.2591, 0, 0], ["La", "4j", 0, 0.2541, 0.5], ["P", "2c", 0.5, 0, 0.5], ["P", "4e", 0.25, 0.25, 0], ["Se", "2d", 0, 0, 0.5]], "relaxed_in": "r²SCAN+rVV10", "starting_structure": "a calculated one from the Alexandria database"}, "values": {"sites": {"La1": {"Vzz_1e21_V_per_m2": -3.88, "asymmetry": 0.09, "Vzz_axis": "along b (towards a neighbouring P)", "isotope": "139La", "quadrupole_coupling_size_MHz": 19.3, "highest_NQR_line_MHz": 4.14}, "La2": {"Vzz_1e21_V_per_m2": 3.86, "asymmetry": 0.02, "Vzz_axis": "along b (along its bonds to P and Se)", "isotope": "139La", "quadrupole_coupling_size_MHz": 19.2, "highest_NQR_line_MHz": 4.12}, "P1": {"Vzz_1e21_V_per_m2": 0.29, "asymmetry": 0.39}, "P2": {"Vzz_1e21_V_per_m2": 0.41, "asymmetry": 0.32}, "Se": {"Vzz_1e21_V_per_m2": -0.97, "asymmetry": 0.85}}}, "ground_state": {"method": "r²SCAN+rVV10", "program": "dft", "energy_above_hull_meV_per_atom": 0, "magnetic_order": "none"}, "notes_on_the_results": {"notes": ["At P1, P2 and Se, a coarser mesh of k-points may change the gradient by up to a quarter, or by 0.04 × 10²¹ V/m² where it is small.", "Where the asymmetry is near 1, Vzz's sign and axis say little."]}, "run_times": {"this_property": ["r²SCAN+rVV10 single point with electric field gradients, 2 runs (8 atoms): 14 s (864 k-points) and 26 s (1,920 k-points) on 16 vCPUs (AMD EPYC)."]}}